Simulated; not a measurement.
{"formula": "C12H8MnN10", "space_group": "P-1", "property": "band gap", "method": {"name": "HSE06, without phonons or spin–orbit coupling", "program": "dft", "known_error": "We have no test on such magnets, and in our tests on 44 magnetic insulators of 3d metals HSE06 missed the measured gap by 0.7 eV on average."}, "notes": ["Whether the gap is direct is judged in the zone of the magnetic cell, which is twice as large as the crystal's primitive cell and folds its bands.", "Excitations within a partly filled d shell can absorb light far below this gap.", "The remaining notes are on the crystal's structure and ground state.", "r²SCAN+rVV10 can choose the wrong magnetic order, or give one to a crystal that really has none."], "caution": "The crystal's structure or ground state is in some doubt; see the notes after the results.", "values": {"band_gap_eV": 3.07, "gap_type": "indirect", "least_direct_gap_eV": 3.14}, "structure": {"cell": {"a": 6.256, "b": 7.236, "c": 8.351, "alpha": 86.47, "beta": 68.04, "gamma": 88.79}, "sites": [["Mn", "1a", 0, 0, 0], ["C", "2i", 0.0839, 0.7362, 0.5376], ["C", "2i", 0.1158, 0.2818, 0.4974], ["C", "2i", 0.2373, 0.8937, 0.2628], ["C", "2i", 0.2685, 0.826, 0.4123], ["C", "2i", 0.3015, 0.3707, 0.9254], ["C", "2i", 0.3462, 0.6806, 0.85], ["N", "2i", 0.0406, 0.8742, 0.2389], ["N", "2i", 0.1377, 0.2152, 0.642], ["N", "2i", 0.2169, 0.2329, 1.0017], ["N", "2i", 0.3022, 0.8391, 0.8501], ["N", "2i", 0.415, 0.5115, 0.8333], ["H", "2i", 0.0892, 0.6818, 0.6597], ["H", "2i", 0.2656, 0.3543, 0.4057], ["H", "2i", 0.3725, 0.9685, 0.1591], ["H", "2i", 0.4329, 0.8446, 0.4252]], "relaxed_in": "r²SCAN+rVV10", "starting_structure": "a measured one from the Crystallography Open Database"}, "ground_state": {"method": "r²SCAN+rVV10", "program": "dft", "energy_above_hull_meV_per_atom": 323, "band_gap_eV": 1.47, "magnetic_order": "antiferromagnetic"}, "notes_on_the_results": {"notes": ["The remaining notes are on the crystal's structure and ground state.", "The crystal's relaxation moved far from the starting structure.", "Its volume ends 10% smaller and its cell's c ends 8% shorter than in the measured structure from which it began. The calculation leaves out thermal and zero-point expansion."]}, "run_times": {"this_property": ["HSE06 single point with band energies (62 atoms, 16 k-points, bands at 4 k-points, spin-polarised): 55 s on 32 vCPUs (AMD EPYC)."]}}